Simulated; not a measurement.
{"formula": "CsRbNbF6", "space_group": "P-31c", "property": "band gap", "method": {"name": "HSE06, without phonons or spin–orbit coupling", "program": "dft", "known_error": "In our one test on a magnet of a 4d or 5d metal HSE06's gap was about 2 eV wider than the measured one, and in 44 magnetic insulators of 3d metals it missed by 0.7 eV on average."}, "notes": ["An atomic sphere holds only a third to three quarters of a 4d or 5d ion's spin.", "The remaining notes are on the crystal's structure and ground state.", "r²SCAN can choose the wrong magnetic order, or give one to a crystal that really has none."], "caution": "The crystal's structure or ground state is in some doubt; see the notes after the results.", "structure": {"cell": {"a": 6.942, "c": 9.108}, "sites": [["Cs", "2b", 0, 0, 0], ["Rb", "2c", "1/3", "2/3", 0.25], ["Nb", "2d", "2/3", "1/3", 0.25], ["F", "12i", 0.0871, 0.4223, 0.6376]], "relaxed_in": "r²SCAN", "starting_structure": "a calculated one from the Alexandria database"}, "values": {"band_gap_eV": 2.49, "gap_type": "direct", "valence_top_at": "M", "conduction_bottom_at": "M", "least_direct_gap_eV": 2.49, "sizes_of_the_largest_moments_within_atomic_spheres_μB": {"Nb": 0.49}}, "ground_state": {"method": "r²SCAN", "program": "dft", "energy_above_hull_meV_per_atom": 41, "band_gap_eV": 0.98, "magnetic_order": "ferromagnetic", "kind_of_order_is_decided_in_this_method": false}, "notes_on_the_results": {"notes": ["Both edges belong to the majority spin.", "The valence bands are as high at H, to within 0.01 eV.", "The conduction bands are as low at Γ, to within 0.01 eV.", "The remaining notes are on the crystal's structure and ground state.", "The magnetic order is undecided, since the lowest states are too close to rank with confidence."]}, "run_times": {"this_property": ["HSE06 single point with band energies (18 atoms, 3×3×3 k-mesh, bands at 4 k-points, spin-polarised): 30 s on 16 vCPUs (AMD EPYC)."]}}